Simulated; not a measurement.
{"formula": "LaCuO2", "space_group": "P6_3/mmc", "property": "refractive index and optical absorption", "method": {"name": "r²SCAN by independent particles, moved to HSE06's gap, without excitons, local fields, phonons or spin–orbit coupling", "program": "dft", "known_error": "In our tests on 54 crystals with direct gaps over 1.2 eV, it missed the refractive index measured below the gap by 3% on average, while Abbe numbers were about a quarter too high, and absorption near the edge was often only half the measured."}, "notes": ["r²SCAN misplaces the f levels of La, so the transitions from or to them are unreliable.", "The onsets share the error of HSE06's gap. In our tests on 80 compounds of Cu or Ag, HSE06 missed the measured gap by 0.35 eV on average, and was usually too narrow.", "The remaining notes are on the crystal's structure and ground state.", "r²SCAN binds monovalent Cu in oxides too weakly against divalent Cu and the metal, by about 0.1 eV for each Cu atom in our test against measurement. So it makes Cu₂O unstable against CuO and Cu, though the real one is stable.", "r²SCAN puts Cu's and Ag's filled d levels too high, so such a compound's gap is typically 0.8 to 1.5 eV too narrow, and can close."], "caution": "Some of these results are doubtful; see the notes after them.", "values": {"refractive_index_at_long_wavelengths": 2.03, "electronic_permittivity": 4.14, "refractive_index_at_589_nm": 2.11, "refractive_index_at_589_nm_by_polarisation": {"across c": 2.16, "along c": 2.01}, "birefringence_at_long_wavelengths": 0.118, "birefringence_at_589_nm": 0.15, "abbe_number": 17, "onset_of_direct_absorption_at_1_per_μm_eV": 3.98, "onset_above_band_gap_eV": 0.17, "onset_of_direct_absorption_at_10_per_μm_eV": 4.17, "direct_absorption_at_589_nm_per_μm": 0, "efficiency_of_an_ideal_solar_cell_0.5_μm_thick_by_direct_absorption_percent": 0.0}, "structure": {"cell": {"a": 3.851, "c": 11.267}, "sites": [["La", "2a", 0, 0, 0], ["Cu", "2c", "1/3", "2/3", 0.25], ["O", "4f", "1/3", "2/3", 0.0907]], "relaxed_in": "r²SCAN", "starting_structure": "a calculated one from the Open Quantum Materials Database"}, "ground_state": {"method": "r²SCAN", "program": "dft", "energy_above_hull_meV_per_atom": 19, "magnetic_order": "none"}, "notes_on_the_results": {"notes": ["Every transition is moved up by 1.17 eV, which makes the least direct gap 3.93 eV, as in HSE06. The band gap in HSE06 is 3.82 eV, and without phonons nothing is absorbed between the two.", "The transition across r²SCAN's least direct gap, at M, is weak: its Kane energy 2|p|²/m is 0.16 eV, as a mean over polarisations (0.00 across c and 0.48 along c). That is summed over the 2 transitions within about 0.03 eV of the lowest. The first transition at that point whose mean Kane energy is 1 eV or more lies 0.25 eV higher.", "Some polarisation reaches 1 per μm at 3.95 eV, and at 4.13 eV all of them do, a spread of 0.18 eV. By axis, it is first reached at 4.13 eV across c and 3.95 eV along c.", "Up to 11 eV, the mean ε₂, smoothed, has peaks of 6.2 at 4.9 eV and 4.3 at 9.4 eV.", "Spin–orbit coupling, which is left out, narrows the band gap by 0.06 eV, and may move the onsets by as much."]}, "run_times": {"this_property": ["HSE06 single point with band energies (8 atoms, 72 k-points, bands at 2 k-points): 12 s on 16 vCPUs (AMD EPYC).", "r²SCAN single point with independent-particle optics, 2 runs (8 atoms, 192 k-points): 7 s (1 k-point for the optics, 39 empty bands) and 2.7 min (54 empty bands) on 4 vCPUs (AMD EPYC).", "Together these used 14 vCPU-minutes."]}}